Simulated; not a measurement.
{"formula": "NH4BAsO4F", "space_group": "Cc", "property": "Seebeck coefficient against doping and temperature", "of": {"carriers": "holes"}, "method": {"name": "Boltzmann equation at a constant relaxation time, on r²SCAN's bands with spin–orbit coupling and without rVV10", "program": "The DFT code and BoltzTraP2 26.3.1", "known_error": "In our only tests with gaps over 1 eV in r²SCAN, on three oxides and TiCoSb, whose gaps reach 2.2 eV, it fell short of all 14 measured coefficients, typically by a third. Our checks add no k-points between the lines that a note describes, so a value can occasionally be off by several times what they show, above all where many bands cross near an edge, as in a supercell."}, "notes": ["Each mass is that of one parabolic band with as many holes and the same conductivity or Seebeck coefficient.", "The values without an axis are for grains of all orientations side by side. In so low a symmetry the axes are the conductivity's principal ones, which are found anew at each doping and temperature.", "While one sign of carrier conducts, the coefficient depends on how the relaxation time changes with energy, and not on its length. The second set of values has scattering in proportion to the density of states, which in doped crystals missed measurements by more, nearly always falling short, and sometimes had the wrong sign.", "Doping only moves the Fermi level in the static crystal's bands, which is crude at 10²¹ per cm³. Phonon drag and polarons are left out, and whether the crystal can be so doped or so heated isn't calculated.", "The remaining notes are on the crystal's structure and ground state.", "The gap in r²SCAN+rVV10 is typically 20 to 30% too narrow, by our tests."], "caution": "Some of these results are doubtful; see the notes after them.", "values": {"net_doping_per_cm3": [1e+18, 1e+19, 1e+20, 1e+21], "seebeck_coefficient_microvolt_per_K": {"300 K": [818, 620, 421, 222], "600 K": [869, 671, 472, 274], "900 K": [908, 710, 512, 314]}, "seebeck_coefficient_with_scattering_by_density_of_states_microvolt_per_K": {"300 K": [768, 570, 373, 184], "600 K": [862, 664, 465, 270], "900 K": [918, 719, 521, 325]}, "seebeck_coefficient_by_axis_microvolt_per_K": {"best conducting": {"300 K": [815, 616, 418, 217], "600 K": [866, 667, 469, 270], "900 K": [912, 714, 515, 318]}, "second": {"300 K": [825, 627, 429, 232], "600 K": [878, 680, 482, 283], "900 K": [909, 711, 512, 314]}, "third": {"300 K": [815, 617, 418, 220], "600 K": [863, 664, 466, 267], "900 K": [898, 699, 501, 302]}}, "conductivity_over_relaxation_time_1e18_per_ohm_m_s": {"300 K": [0.0011, 0.011, 0.11, 0.99], "600 K": [0.00063, 0.0063, 0.063, 0.6], "900 K": [0.00048, 0.0048, 0.048, 0.47]}, "conductivity_over_relaxation_time_by_axis_1e18_per_ohm_m_s": {"best conducting": {"300 K": [0.0016, 0.016, 0.15, 1.4], "600 K": [0.00088, 0.0088, 0.088, 0.83], "900 K": [0.00068, 0.0068, 0.068, 0.66]}, "second": {"300 K": [0.00097, 0.0097, 0.096, 0.9], "600 K": [0.00062, 0.0062, 0.062, 0.6], "900 K": [0.00049, 0.0049, 0.049, 0.48]}, "third": {"300 K": [0.00068, 0.0068, 0.068, 0.62], "600 K": [0.00039, 0.0039, 0.039, 0.37], "900 K": [0.00029, 0.0029, 0.029, 0.28]}}, "fermi_level_below_the_valence_band_top_eV": {"300 K": [-0.2, -0.14, -0.08, -0.02], "600 K": [-0.45, -0.33, -0.21, -0.08], "900 K": [-0.7, -0.52, -0.35, -0.16]}, "conductivity_mass_in_electron_masses": {"300 K": [26, 26, 26, 29], "600 K": [45, 45, 45, 47], "900 K": [58, 58, 58, 60]}, "seebeck_mass_in_electron_masses": {"300 K": [12, 12, 12, 12], "600 K": [9.2, 9.2, 9.2, 8.9], "900 K": [8.3, 8.3, 8.3, 8.2]}, "highest_power_factor_over_relaxation_time_1e10_W_per_m_K2_s": {"300 K": 4.9, "600 K": 4.5, "900 K": 4.6}, "doping_at_that_power_factor_per_cm3": {"300 K": 1e+21, "600 K": 1e+21, "900 K": 1e+21}, "seebeck_coefficient_at_that_power_factor_microvolt_per_K": {"300 K": 222, "600 K": 274, "900 K": 314}, "gap_of_these_bands_eV": 5.55}, "structure": {"cell": {"a": 4.404, "b": 8.079, "c": 12.468, "beta": 90.15}, "sites": [["N", "4a", 0, 0.1487, 0], ["H", "4a", 0.0365, 0.1545, 0.0807], ["H", "4a", 0.1773, 0.0856, -0.0357], ["H", "4a", 0.302, 0.4137, 0.4836], ["H", "4a", 0.487, 0.2334, 0.468], ["B", "4a", 0.1101, 0.16, 0.6948], ["As", "4a", 0.103, 0.4826, 0.7777], ["O", "4a", 0.2764, 0.3104, 0.7271], ["O", "4a", 0.3341, 0.0264, 0.6831], ["O", "4a", 0.3821, 0.3714, 0.2774], ["O", "4a", 0.4837, 0.0305, 0.4025], ["F", "4a", 0.4752, 0.3223, 0.0936]], "relaxed_in": "r²SCAN+rVV10", "starting_structure": "a measured one from the Crystallography Open Database"}, "ground_state": {"method": "r²SCAN+rVV10", "program": "dft", "energy_above_hull_meV_per_atom": 20, "magnetic_order": "none"}, "notes_on_the_results": {"notes": ["The holes are so heavy that they may hop rather than move in bands, which the calculation assumes.", "The bands have a gap of 5.55 eV, against a gap of 5.55 eV without spin–orbit coupling.", "The sums count the calculated bands' states within 1.2 eV of the band edges, with BoltzTraP2's limit on the Fermi function's argument (fd._FD_XMAX) set to 60. For the second set, our script finds the mean squared velocity at each energy in bins of 0.005 meV, on up to eight randomly shifted k-meshes.", "BoltzTraP2 interpolated the bands from 657 k-points that symmetry leaves distinct, and misses further points near the edges by about 1 meV. The crystal's lattice planes lie up to 12.5 Å apart, so each k-point near a band edge was put on a line of 16 across the zone, at right angles to those planes. As a check, the sums were repeated with lines of half as many, and with a Fourier series that is smoother from one line to the next, each time with other random shifts. That changes the given tables of Seebeck coefficients and conductivities by 3% or less, with a coefficient's size taken as at least 86 μV/K and at most 500.", "The highest power factor is sought among the dopings of 10¹⁷ to 10²¹ per cm³ that give the coefficient the carriers' own sign, and leave the Fermi level within 0.5 eV of the gap. At 300, 600 and 900 K it is still rising at one of those limits."]}, "run_times": {"this_property": ["r²SCAN single point (24 atoms, 50 k-points): 15 s on 4 vCPUs (AMD EPYC).", "r²SCAN single point (24 atoms, 192 k-points): 11 s on 16 vCPUs (AMD EPYC).", "r²SCAN single point with band energies (24 atoms, 50 k-points, bands at 75 k-points): 13 s on 16 vCPUs (AMD EPYC).", "r²SCAN single point with band energies (24 atoms, 50 k-points, bands at 5 k-points): 15 s on 4 vCPUs (AMD EPYC).", "r²SCAN+SOC single point with band energies, 3 runs (24 atoms, 50 k-points): from 13 s (bands at 5 k-points) to 47 s (bands at 77 k-points) on 16 vCPUs (AMD EPYC), summing to 98 s.", "r²SCAN+SOC single point with band energies, 3 runs (24 atoms, 50 k-points): from 69 s (bands at 186 k-points) to 3.4 min (bands at 185 k-points) on 16 vCPUs (Intel Xeon), summing to 7.5 min.", "BoltzTraP2, band interpolation and Boltzmann transport, 3 runs (24 atoms, 26 bands): from 51 s (333 irreducible k-points) to 64 s (657 irreducible k-points) on 4 vCPUs (AMD EPYC), summing to 3.0 min.", "Together these used 2.8 vCPU-hours."]}}